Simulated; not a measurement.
{"property": "binding of a point defect to a dislocation", "host": "AlN", "host_structure": "wurtzite", "dislocation": "threading mixed (a+c) dislocation", "burgers_vector": "1/3⟨11-23⟩, 5.87 Å long", "line": "[0001]", "glide_plane": "{1-100}", "form": "a bonding that the learned potential proposed, split or spread over 8 Å", "defect": "Li in place of Al", "series": ["Substitutes for Al, and its vacancy, at the threading mixed (a+c) dislocation in AlN, by defect", "Li in place of Al at the dislocations of AlN, by dislocation"], "definition": "The defect's energy in the perfect crystal less that at its best place found at the core, each over the same cell without it, so that a positive value means attraction. The defect is defined by the atoms added and removed, and may take any shape. The main value has the Fermi level at the middle of each method's own gap, and on each side the charge that HSE06 makes stable there, among those found. The cores' own bands keep their filling.", "cell": "A periodic cell of 672 atoms, 10.0 Å long along the line, has two straight dislocations of opposite sign. Each lies 17 Å from the nearest other, and the cell was strained to cancel its mean stress, except along the line. One dislocation takes the defect.", "method": "Plane-wave PAW DFT in our DFT code, at 0 K, with no vibrations or spin–orbit coupling. Every run has a cutoff of 330 eV (the middle of its fade, and below the program's default for many elements) and Gaussian smearing of 0.01 eV. r²SCAN relaxed the structures, at its own lattice. The values in HSE06 and a dielectric-dependent r²SCAN hybrid (23.6% exact exchange, which is 1/ε∞ in r²SCAN) are single points on those. Each supercell's energy follows our DFT code's search for lower electronic states, magnetic ones included. The reference is a perfect supercell of 672 atoms with the same length along the line. Forces are under 0.02 eV/Å, at the k-point (¼, ¼, ¼). Charged cells have Kumagai and Oba's correction, with r²SCAN's static permittivity (a mean of 8.2), and the two cells are aligned by the potential at the atoms farthest from the cores. A charge counts only where our own test finds its carriers bound to the defect, and not spread through the cell or along a core. A carrier that only a hybrid's own relaxation would trap is missed.", "search": "At the core the learned potential PET-MAD made 65 relaxations, from unlike sites and from random leaps. At each charge of the main search another learned potential relaxed 45 starts. DFT relaxed 24 structures: the lowest of those and some sites picked for their strain or bonding, and at other charges its own lowest and some with a bond opened. The perfect crystal was searched likewise, with 9 in DFT.", "known_errors": "This kind of calculation missed its small check against measurements. In Si, r²SCAN binds neutral O 44% and neutral B 90% more strongly than measured, and neutral Au 53% more weakly, though measurements average over sites. A weaker check of sites, mostly against images of nitride alloys, passed with 9 of 10: in eight cases in GaN, AlN and diamond (four from one experiment) r²SCAN puts the solute on the observed side of the core, as its size alone would, and in GaN it picks the dislocation that gathers more Al, but not the one that gathers more Mg. Binding energies in other hosts, and the charge levels, are unchecked. In 15 repeats, a cell with 1.8 times the atoms changed r²SCAN's binding by 0.025 eV (3%) on average, and by up to 0.08 eV (20%) for a charged dopant in GaAs. In 5, a longer line changed it by 0.016 eV (1%) on average. In 29 random cases, two searches from different seeds, one twice as wide and neither with exchanges of atoms, gave main values within 0.05 eV in 25. For a vacancy and an interstitial in SiC they differed by 0.6 and 0.7 eV (19 and 66%). In 6 cases the energy at some charge differed by over 0.1 eV, so the other charges and the levels are less sure. On 67 bindings in 14 semiconductors, r²SCAN in VASP differed by 0.024 eV (2%) on average, and at most by 0.18 eV (43%), for Cu in InP. That leaves out five in which VASP ended in another spin state, and those in which it gave no value. In 58 tests of r²SCAN, PBEsol and RPBE on small cells, these settings gave forces within 0.5% of those at 600 eV with the default cores.", "charge": {"at_the_core": 0, "in_the_perfect_crystal": -2}, "binding_energy_eV": {"r²SCAN": 1.8, "HSE06": 2.37, "dielectric-dependent r²SCAN hybrid": 2.16}, "by_charge": {"+2": {"r²SCAN at the core": "4 N at 1.82–2.22 Å, 0.0 μB", "r²SCAN in the perfect crystal": "leaves holes in a band"}, "+1": {"r²SCAN at the core": "4 N at 1.82–2.22 Å, 1.0 μB", "r²SCAN in the perfect crystal": "4 N at 2.07–2.08 Å, 3.0 μB", "binding_eV": {"r²SCAN": 5.54, "HSE06": 5.98}}, "0": {"r²SCAN at the core": "4 N at 1.84–2.24 Å, 0.0 μB", "r²SCAN in the perfect crystal": "4 N at 1.92–2.22 Å, 2.0 μB", "binding_eV": {"r²SCAN": 4.72, "HSE06": 5.12}}, "−1": {"r²SCAN at the core": "3 N at 1.92–1.94 Å, 1.0 μB", "r²SCAN in the perfect crystal": "4 N at 1.96–2.32 Å, 1.0 μB", "binding_eV": {"r²SCAN": 3.05, "HSE06": 3.05}}, "−2": {"r²SCAN at the core": "3 N at 1.84–1.95 Å, 0.0 μB", "r²SCAN in the perfect crystal": "4 N at 2.03–2.05 Å, 0.0 μB", "binding_eV": {"r²SCAN": 2.23, "HSE06": 2.21}}}, "charge_levels": {"about": "Transitions between the charges that count, in eV above the perfect crystal's valence edge, so with no shallow, hydrogen-like ones. HSE06 has only the charges that r²SCAN makes stable, or nearly so, in or near its gap, at the core or in the crystal. The core's are given only within the window in which the clean core stays neutral, as judged by the clean array's bands and by opening or forming a bond to trap two carriers, with like trials of one. Here it's narrowed by a deeper trap, which separate runs found by relaxing a guest's charged form without the guest.", "r²SCAN": {"crystal's_gap": 4.91, "in_the_perfect_crystal": {"+1/0": 0.09, "0/−1": 0.6, "−1/−2": 1.38}, "window": [0.9, 3.23], "at_the_core": {"0/−2": 2.24}, "binding_eV_with_the_Fermi_level_at_the_window's_ends": [4.44, 2.23]}, "HSE06": {"crystal's_gap": 5.59, "in_the_perfect_crystal": {"+1/0": 0.51, "0/−1": 1.02, "−1/−2": 1.83}, "window": [1.35, 3.78], "at_the_core": {"+2/0": 1.49, "0/−2": 2.88}, "binding_eV_with_the_Fermi_level_at_the_window's_ends": [5.07, 2.21]}}, "by_place": {"about": "r²SCAN's binding at each unlike place that it relaxed, with the charge 0 there and in the perfect crystal. It leaves out 1 where the defect didn't hold that charge or the other dislocation changed, which may be lower.", "columns": ["x from the core's middle (Å)", "y", "the clean site's volume (% over the crystal's)", "nearest atoms", "binding (eV)"], "rows": [[0.2, 3.8, 6.3, "4 N at 1.84–2.24 Å, with 0 μB, for 2 in the crystal", 4.72], [1.5, -3.2, 12.3, "4 N at 1.96–2.32 Å, with 0 μB, for 2 in the crystal"], [-0.4, -3.9, 15.1, "3 N at 1.97–2.17 Å, with 0 μB, for 2 in the crystal", 3.09], [1.3, 5.2, -8.5, "3 N at 1.81–2.22 Å, with 0 μB, for 2 in the crystal", 2.95], [0.9, -0.2, 0.1, "3 N at 1.89–2.05 Å, with 0 μB, for 2 in the crystal", 2.82]]}, "structures_in_r²SCAN": {"about": "Of the main states. Atoms are given in Å from the guest, with z along the line, and at the core y normal to {1-100}. The crystal's nearest neighbours are 1.89 Å apart. A Löwdin charge depends on its basis, and suits only a comparison of the two places.", "clean_core": {"period_ang": 4.98, "in_4.98_ang_of_line": {"rings_of_3_4_5_or_7_atoms": {"4": 2}, "atoms_without_their_four_usual_neighbours": {"Al bonded to 3 N": 2, "N bonded to 3 Al": 2}}, "shortest_and_longest_bonds_ang": {"Al–N": [1.78, 2.21]}, "least_and_greatest_bond_angle_deg": [82, 145]}, "at_the_core": {"ang_from_the_core's_middle": 3.8, "side": "the extra half-plane's (compressed)", "clean_site's_Voronoi_volume_percent_over_the_crystal's": 6.3, "clean_site's_neighbours": {"N": 3}, "electron's_potential_energy_at_the_clean_site_over_the_far_atoms'_eV": -0.55, "nearest_atoms": "4 N at 1.84–2.24 Å", "ang_off_its_site": 0.64, "host_atoms_that_moved_over_0.3_bonds": 1, "Lowdin_charge_e": 0.83, "moment_added_to_the_cell_muB": 0.0, "atoms": ["Li 0.00 0.00 0.00", "N -0.72 0.67 1.55", "N 1.04 1.41 -0.94", "N -1.59 1.20 0.30", "N 0.67 -1.98 0.79", "Al 0.69 -2.15 -1.12", "Al -1.39 1.22 -1.78", "Al 1.00 1.31 2.04", "Al 2.55 0.43 -0.65", "Al -1.18 -1.94 1.45", "N -1.18 -1.98 -1.56", "N 2.52 0.46 1.23", "N 2.25 -1.27 -1.57", "Al 2.28 -1.34 1.51", "N -0.34 0.27 -3.04", "N -2.84 -1.41 0.72", "Al 1.19 1.27 -2.75", "Al 1.23 3.06 -0.16", "Al -2.84 -1.30 -1.15", "Al -3.15 0.36 1.03"]}, "in_the_perfect_crystal": {"nearest_atoms": "4 N at 2.03–2.05 Å", "ang_off_its_site": 0.02, "host_atoms_that_moved_over_0.3_bonds": 0, "Lowdin_charge_e": 0.79, "moment_added_to_the_cell_muB": 0.0, "charge_correction_eV": 0.26, "atoms": ["Li 0.00 0.00 0.00", "N 1.67 -0.96 -0.63", "N -1.67 -0.96 -0.63", "N 0.00 1.93 -0.63", "N 0.00 0.00 2.05", "Al 1.54 -0.89 -2.45", "Al -1.54 -0.89 -2.45", "Al 0.00 1.78 -2.45", "Al 0.00 1.77 2.47", "Al 1.53 -0.88 2.47", "Al -1.53 -0.88 2.47", "Al -1.55 -2.66 0.00", "Al 1.55 -2.66 0.00", "Al -3.08 -0.01 0.00", "Al 3.08 -0.01 0.00", "Al 1.53 2.67 0.00", "Al -1.53 2.68 0.00", "N 0.00 0.00 -3.10"]}}, "run_times": ["r²SCAN relaxation of the host alone in the dipole's cell, with a search for lower electronic states, in our DFT code (672 atoms): 486 s on 16 vCPUs (AMD EPYC).", "a search of a defect's sites and shapes, with the learned potential PET-MAD, 2 runs (672 atoms): 175 to 510 s each on 16 vCPUs (AMD EPYC, Intel Xeon).", "r²SCAN relaxation of the defect in the dipole's cell, with a search for lower electronic states, in our DFT code, 24 runs (672 atoms): 25 to 138 s each on one H100.", "relaxations with a learned potential, and not DFT, 10 runs (672 atoms): 6 to 29 s each on one shared H100.", "r²SCAN relaxation of the host after the guest has left, in the dipole's cell, with a search for lower electronic states, in our DFT code, 8 runs (672 atoms): 23 to 52 s each on one H100.", "HSE06 single point of the defect in the dipole's cell, with a search for lower electronic states, in our DFT code, 5 runs (672 atoms): 40 to 48 s each on one H100.", "HSE06 single point of the host alone in the dipole's cell, with a search for lower electronic states, in our DFT code (672 atoms): 36 s on one H200.", "r²SCAN relaxation of carriers that the clean core traps, in the dipole's cell, with a search for lower electronic states, in our DFT code, 10 runs (672 atoms): 602 to 3,922 s each on 16 vCPUs (AMD EPYC, Intel Xeon).", "HSE06 single point of carriers that the clean core traps, in the dipole's cell, with a search for lower electronic states, in our DFT code, 2 runs (672 atoms): 37 to 50 s each on one H200.", "r²SCAN relaxation of the host after the guest has left, in the dipole's cell, with a search for lower electronic states, in our DFT code (672 atoms): 1,086 s on 16 vCPUs (Intel Xeon).", "HSE06 single point of carriers that the clean core traps, in the dipole's cell, with a search for lower electronic states, in our DFT code, 4 runs (672 atoms): 1,436 to 2,015 s each on 32 vCPUs (Intel Xeon).", "dielectric-dependent r²SCAN hybrid single point of the defect in the dipole's cell, with a search for lower electronic states, in our DFT code (672 atoms): 53 s on one H100.", "dielectric-dependent r²SCAN hybrid single point of the host alone in the dipole's cell, with a search for lower electronic states, in our DFT code (672 atoms): 53 s on one H200.", "r²SCAN relaxation of the host alone in the perfect supercell, with a search for lower electronic states, in our DFT code (672 atoms): 371 s on 16 vCPUs (AMD EPYC).", "r²SCAN relaxation of the defect in the perfect supercell, with a search for lower electronic states, in our DFT code, 9 runs (672 atoms): 23 to 268 s each on one H100.", "HSE06 single point of the defect in the perfect supercell, with a search for lower electronic states, in our DFT code, 4 runs (672 atoms): 45 to 85 s each on one H100.", "HSE06 single point of the host alone in the perfect supercell, with a search for lower electronic states, in our DFT code (672 atoms): 45 s on one H200.", "dielectric-dependent r²SCAN hybrid single point of the defect in the perfect supercell, with a search for lower electronic states, in our DFT code (672 atoms): 60 s on one H100.", "dielectric-dependent r²SCAN hybrid single point of the host alone in the perfect supercell, with a search for lower electronic states, in our DFT code (672 atoms): 54 s on one H200."]}